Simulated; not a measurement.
{"formula": "VRu2Ir", "space_group": "P1", "property": "plasma frequency and Fermi velocity", "method": {"name": "r²SCAN", "program": "The DFT code and BoltzTraP2 26.3.1", "known_error": "In our tests on 28 metals, its plasma frequencies missed the measured ones by 13% in the median and were mostly too high, most of all in the magnets Fe and FeSn, at 1.7 and 2.6 times the measured."}, "notes": ["BoltzTraP2 interpolated the bands from 2722 irreducible k-points. The sums over the Fermi surface are at 300 K, without spin–orbit coupling. The plasma frequency is Drude's, unscreened. All electrons are taken to have one mean free path λ, which isn't calculated. Correlations that make electrons heavier are left out."], "values": {"plasma_frequency_eV": 4.07, "rms_fermi_velocity_1e5_m_per_s": 3.43, "resistivity_times_mean_free_path_1e-16_ohm_m2": 11.5, "lowest_plasma_frequency_eV": 3.63, "highest_plasma_frequency_eV": 4.49, "resistivity_times_mean_free_path_along_best_axis_1e-16_ohm_m2": 9.94, "resistivity_times_mean_free_path_along_worst_axis_1e-16_ohm_m2": 13.9}, "structure": {"cell": {"a": 4.647, "b": 5.075, "c": 5.089, "alpha": 64.71, "beta": 89.89, "gamma": 89.85}, "sites": [["V", "1a", 0, 0, 0], ["V", "1a", 0.3463, 0.2647, 0.2656], ["Ru", "1a", 0.0117, 0.5094, 0.5032], ["Ru", "1a", 0.4985, 0.7584, 0.2608], ["Ru", "1a", 0.8539, 0.0089, 0.5052], ["Ru", "1a", 0.8545, 0.5055, 0.008], ["Ir", "1a", 0.3413, 0.7587, 0.7602], ["Ir", "1a", 0.4987, 0.2569, 0.7635]], "relaxed_in": "r²SCAN", "starting_structure": "a calculated one from the Alexandria database"}, "ground_state": {"method": "r²SCAN", "program": "dft", "energy_above_hull_meV_per_atom": 31, "magnetic_order": "none"}, "notes_on_the_results": {"notes": ["The plasma frequency is 4.49 eV at 9° from a, 4.04 at 10° from [011] and 3.63 at 4° from [01−1], with a root mean square of 4.07. On their own k-mesh, these sums have 0.73 states per eV and atom at the Fermi level.", "The resistivity times λ is 9.94 × 10⁻¹⁶ Ω m² at 11° from a, 11.4 at 12° from [011] and 13.9 at 4° from [01−1], with a harmonic mean of 11.5.", "The remaining notes are on the crystal's structure and ground state.", "Another structure of this formula, one from OQMD in space group P1 too but with its atoms arranged differently, lies 25 meV per atom below the crystal."]}, "run_times": {"this_property": ["r²SCAN single point with band energies, 6 runs (8 atoms, 392 k-points): from 31 s (bands at 320 k-points) to 91 s (bands at 1,361 k-points) on 16 vCPUs (Intel Xeon), summing to 5.3 min.", "BoltzTraP2, band interpolation and Boltzmann transport, 3 runs (8 atoms, 7 bands): from 4 s (361 irreducible k-points) to 33 s (2,722 irreducible k-points) on 4 vCPUs (Intel Xeon), summing to 43 s.", "Together these used 87 vCPU-minutes."]}}